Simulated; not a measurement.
{"formula": "CaPt5Ga2", "space_group": "Immm", "property": "electric field gradients and quadrupole couplings", "method": {"name": "r²SCAN", "program": "dft", "known_error": "These runs use's own PAW data, which differ from the ground state's."}, "notes": ["The gradients are for atoms at rest. Vzz is the tensor's principal value of largest size. A coupling is the size of eQVzz/h, for the isotope's tabulated quadrupole moment Q (Stone, IAEA, INDC(NDS)-0833, 2021). A site's number counts its element's sites in the structure's order.", "Spin–orbit coupling is left out, which can move the gradients at and beside Pt. In our tests it moved some heavy elements' by next to nothing, and Bi's in Bi₂Se₃ by over half."], "caution": "Some of these results are doubtful; see the notes after them.", "structure": {"cell": {"a": 3.87, "b": 7.168, "c": 9.957}, "sites": [["Ca", "2a", 0, 0, 0], ["Pt", "2d", 0.5, 0, 0.5], ["Pt", "8l", 0, 0.1975, 0.3565], ["Ga", "4j", 0.5, 0, 0.252]], "relaxed_in": "r²SCAN", "starting_structure": "a calculated one from the Alexandria database"}, "values": {"sites": {"Ca": {"Vzz_1e21_V_per_m2": 1.57, "asymmetry": 0.18, "isotope": "43Ca", "quadrupole_coupling_size_MHz": 1.55, "highest_NQR_line_MHz": 0.33}, "Pt1": {"Vzz_1e21_V_per_m2": -8.37, "asymmetry": 0.28, "Vzz_axis": "along a"}, "Pt2": {"Vzz_1e21_V_per_m2": 10.7, "asymmetry": 0.93, "Vzz_axis": "at 64° to its shortest bond (to Ga)"}, "Ga": {"Vzz_1e21_V_per_m2": -6.89, "asymmetry": 0.93, "isotope": "69Ga", "quadrupole_coupling_size_MHz": 28.5, "highest_NQR_line_MHz": 16.2}}}, "ground_state": {"method": "r²SCAN", "program": "dft", "energy_above_hull_meV_per_atom": 37, "magnetic_order": "none"}, "notes_on_the_results": {"notes": ["By Löwdin's projections in the DFT code, Pt1's d orbitals hold 8.99 electrons, and dxy + dx²−y² − (dxz + dyz)/2 − dz² is +0.03, with z along the axis of Vzz; Pt2's d orbitals hold 9.05 electrons, and dxy + dx²−y² − (dxz + dyz)/2 − dz² is −0.05, with z along the axis of Vzz. These counts move charge from anions to cations, so they compare only between sites with like neighbours, and to about 0.03 electron. A positive imbalance makes Vzz more positive, but uneven p orbitals, which aren't counted, often outweigh it.", "The gradient at Pt1 and Pt2 is what is left of large parts that cancel.", "At Ca and Ga, a coarser mesh of k-points may change the gradient by up to a quarter, or by 0.04 × 10²¹ V/m² where it is small.", "We haven't compared a gradient at Pt1 and Pt2 with measurement, so the known error doesn't cover it.", "Where the asymmetry is near 1, Vzz's sign and axis say little."]}, "run_times": {"this_property": ["r²SCAN single point with electric field gradients (8 atoms, 3,024 k-points): 75 s on 4 vCPUs (Intel Xeon).", "r²SCAN single point with electric field gradients on a coarser k-mesh as a check (8 atoms, 1,600 k-points): 79 s on 4 vCPUs (Intel Xeon).", "r²SCAN single point (8 atoms, 640 k-points): 27 s on 4 vCPUs (AMD EPYC).", "Together these used 12 vCPU-minutes."]}}